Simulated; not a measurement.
{"formula": "SrLa2HfO6", "space_group": "R3", "property": "orbital make-up of the electronic states", "method": {"name": "r²SCAN, with Löwdin's projections of the states", "program": "our DFT code", "known_error": "In our tests on 61 crystals, our DFT code and VASP agreed within 0.05 eV on a centre and 1 point on a share nine times in ten, but another choice of orbitals often changes a share by 10 to 60% of itself, and typically moves a centre by 0.1 eV, or by 0.3 for an early metal's d and 0.7 for a metal's p."}, "notes": ["Our DFT code projects the states on free atoms' orbitals, made orthogonal by Löwdin's method, and our own script averages over energy, so counts and shares are approximate.", "A shell's centre is the mean energy of the middle 80% of its filled states, over all its element's atoms, and its marks are the means around their 10% and 90% points. Its count includes its share of the bonds, so a formally empty shell has one too.", "What a shell has below the lowest energy that is counted, as in the 2s bands of N, O and F, is left out, so its count can be short.", "Energies are from the valence-band top, and states are counted down to −12 eV. A shell may have gaps between its marks, so its centre is a mean and needn't be a level. Weight in a distant band can pull a mark far out, and the centre too.", "The shares of the highest filled and the lowest empty state are means over any states that are degenerate with them. Those within 0.3 eV can differ, since a flatter band nearby can outweigh that state.", "The rest of the states lies in shells that aren't named, such as most elements' outer s, or in no orbital, as between the atoms. At the lowest empty state it is so large that the named shells are a poor description. Most metals' empty p shells aren't projected on, so their neighbours' counts and shares take in part of that weight.", "The empty d shell of Sr is projected on for the shares, and not for the counts.", "The d shells of Sr and La are wide enough to take in part of the neighbours' states, so their weight in the filled states can be too high.", "The f shell of La is empty in the free atom, so its count is mixed in from other states, and its weight in the filled states depends much on the projection.", "r²SCAN puts the empty f levels of La too low, so their share of the lowest empty states can be too high.", "These states are calculated without spin–orbit coupling, which would split Hf 5d.", "The remaining notes are on the crystal's structure and ground state.", "The gap in r²SCAN is typically 20 to 30% too narrow, by our tests."], "values": {"filled_shells": {"La 5d": {"electrons_per_atom": 1.2, "centre_eV": -1.97, "lower_mark_eV": -2.9, "upper_mark_eV": -0.8}, "La 4f": {"electrons_per_atom": 0.2, "centre_eV": -1.06, "lower_mark_eV": -2.5, "upper_mark_eV": -0.2}, "Hf 5d": {"electrons_per_atom": 1.7, "centre_eV": -2.36, "lower_mark_eV": -2.8, "upper_mark_eV": -1.5}, "O 2p": {"electrons_per_atom": 4.9, "centre_eV": -1.4, "lower_mark_eV": -2.7, "upper_mark_eV": -0.3}}, "shares_within_0.3_eV_of_the_valence_band_top_percent": {"O 2p": 90, "La 4f": 2, "La 5d": 2, "Sr 4d": 1, "the rest": 5}, "shares_within_0.3_eV_of_the_conduction_band_bottom_percent": {"La 4f": 22, "La 5d": 17, "Sr 4d": 11, "Hf 5d": 7, "O 2p": 5, "the rest": 39}, "shares_of_the_highest_filled_state_percent": {"O 2p": 92, "La 4f": 1, "La 5d": 1, "the rest": 5}, "shares_of_the_lowest_empty_state_percent": {"La 4f": 13, "La 5d": 8, "Sr 4d": 6, "O 2p": 3, "Hf 5d": 3, "the rest": 66}}, "structure": {"cell": {"a": 6.019, "c": 15.192}, "sites": [["Sr", "3a", 0, 0, 0], ["La", "3a", 0, 0, 0.228], ["La", "3a", 0, 0, 0.7294], ["Hf", "3a", 0, 0, 0.5098], ["O", "9b", 0.0538, 0.3409, 0.1129], ["O", "9b", 0.0648, 0.6626, 0.2699]], "relaxed_in": "r²SCAN", "starting_structure": "a calculated one from the Alexandria database"}, "ground_state": {"method": "r²SCAN", "program": "our DFT code", "energy_above_hull_meV_per_atom": 75, "magnetic_order": "none"}, "run_times": {"this_property": ["Our DFT code, r²SCAN single point with density of states, 2 runs (10 atoms, 5×5×5 k-mesh, 11×11×11 k-mesh for the density of states): 24 to 25 s each on 16 vCPUs.", "Of these, the runs added for the analysis of the shells (methods run: r²SCAN) used 6.4 vCPU-minutes.", "Of these, the runs added for the analysis of the band edges (methods run: r²SCAN) used 6.7 vCPU-minutes.", "A calculation may also rest on runs that weren't added for it."]}}